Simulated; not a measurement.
{"formula": "ScPd2Ga", "space_group": "Fm-3m", "property": "dilute substitutional solute", "of": {"solute": "Si"}, "method": {"name": "r²SCAN supercell, relaxed in a fixed cell and corrected for its strain", "program": "dft", "known_error": "In pure non-magnetic metals, plain r²SCAN missed 22 measured heats of solution by 0.13 eV on average and up to 0.5, 32 changes of volume by 0.6 Å³ and up to 3.8, with transition metals' the worst, and 18 bindings with a vacancy by 0.07 eV and up to 0.2, and all three heats at saturation were 0.3 to 0.7 eV too high; no compound was checked."}, "notes": ["One atom of Si took the place of one of Ga or Sc or Pd in a supercell of 64 atoms that repeats every 11.0 Å, and the atoms were relaxed in the fixed cell. Each of three unlike sites was calculated."], "caution": "The crystal's structure or ground state is in some doubt; see the notes after the results.", "structure": {"cell": {"a": 6.336}, "sites": [["Sc", "4a", 0, 0, 0], ["Pd", "8c", 0.25, 0.25, 0.25], ["Ga", "4b", 0.5, 0.5, 0.5]], "relaxed_in": "r²SCAN", "starting_structure": "a measured one from the Crystallography Open Database"}, "values": {"replaces": "Ga", "heat_of_solution_from_its_element_eV": -0.53, "chemical_potential_of_the_replaced_atom_for_that_heat_from_its_element_eV": -0.79, "heat_of_solution_at_saturation_eV": 0.54, "change_of_volume_Å3_per_solute_atom": -2.1}, "ground_state": {"method": "r²SCAN", "program": "dft", "energy_above_hull_meV_per_atom": 0, "magnetic_order": "none"}, "notes_on_the_results": {"notes": ["Its heat of solution on Ga is −0.53 eV, counted from Si (space group Fd-3m), so dissolving it gives off heat. That is for the growth of the host that favours the solute most, with a chemical potential, counted from the element at 0 K, of −0.79 eV for Ga, in equilibrium with solid Sc₂Pd₅Ga from Alexandria and solid ScPdGa from the Materials Project. The heat would be −0.33 eV on Sc and 0.60 eV on Pd, in the growth that favours each. So those differences needn't be site preferences. The Si prefers the site of Ga to that of Sc by 0.55 eV where the host is grown poorest in Ga, and the site of Ga to that of Sc by 0.09 eV where it is poorest in Sc or Pd. At saturation the heat on Ga is 0.54 eV, with chemical potentials, counted from the elements at 0 K, of −0.93 eV for Si and −0.65 eV for Ga, in equilibrium with solid ScPd₂Si (structure by analogy). That heat depends on how stable solid ScPd₂Si really is, for which only a predicted structure was used. The higher the heat at saturation, the less dissolves.", "With the Si on Ga, relaxing moves the nearest atoms: 8 Pd by 0.05 Å inwards; 6 Sc by 0.01 Å outwards. The Si stays on the site, and as nearest neighbours has 8 Pd at 2.70 Å and 6 Sc at 3.17 Å. By the cell's stress and the host's bulk modulus, each atom of Si would shrink the crystal by 2.1 Å³, or 13% of a mean atom's volume. This state has no moments, and no run started with one on the solute.", "On Sc the Si would change the volume by −4.2 Å³, and has 8 Pd at 2.48 Å and 6 Ga at 3.35 Å. On Pd it would change the volume by +1.2 Å³, and has 4 Sc at 2.75 Å, 4 Ga at 2.78 Å and 6 Pd at 3.18 Å.", "No site between the atoms was calculated. Each cell was relaxed again after the Si had been pushed 0.3 Å off its place, so that no symmetry could hold it. That lowered the cell's energy by 0.24 eV for the lone Si on Sc, and the results above are for that form. That relaxation also gained 0.09 eV for the lone Si on Pd, but a later run or check failed there, so the results above leave that out. A lower form may still have been missed. Zero-point motion and the entropy of vibrations are left out.", "The remaining notes are on the crystal's structure and ground state.", "Learned potentials relaxed some other structures of this formula and put them higher, and DFT didn't calculate them, so one may still be lower."]}, "run_times": {"this_property": ["Choice of a supercell: 3 s on 16 vCPUs (AMD EPYC).", "r²SCAN single point, 3 runs (4 atoms, 3,456 k-points): 8 to 10 s each on 4 vCPUs (AMD EPYC), summing to 27 s.", "r²SCAN single point, 12 runs (64 atoms): from 23 s (3×3×3 k-mesh, spin-polarised) to 8.3 min (6×6×6 k-mesh) on 16 vCPUs (AMD EPYC), summing to 42 min.", "r²SCAN relaxation in a fixed cell, 11 runs (64 atoms, 3×3×3 k-mesh): from 16 s (2 steps) to 4.7 min (4 steps) on 16 vCPUs (AMD EPYC), summing to 19 min.", "Together these used 16 vCPU-hours.", "Its runs, timed or not, include those on the perfect crystal, but not any shared ones behind its elements' energies and its competing phases."]}}